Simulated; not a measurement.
{"step": "Mo(NH)Br3* → Mo(HBr)NBr2*", "face": "β-Mo₂N(001)", "about": "Part of a network of reactions for the thermal atomic layer deposition of Mo2N on itself. The slab was cut from the crystal at rev-vdW-DF2's lattice (a = 4.244, c = 7.987 Å), and is 10.3 Å thick, with its lowest 67% of atoms held and Mo and N outermost. In rev-vdW-DF2 it had the lowest surface energy of 12 endings with the film's own formula, of 8 low-index faces that aren't polar, each in its smallest cell. In rev-vdW-DF2's tests of this slab with Cl, CO and an adatom, a finer k-mesh than the energies' moved an energy of adsorption by up to 0.03 eV (1.3%), a wider cell (where the site was the same) by 0.01 eV (0.4%), and more held layers by 0.01 eV (0.6%), where the percentages are of those energies' mean size. In rev-vdW-DF2 3.5% of the bulk crystal's phonon modes are imaginary, down to 125i cm⁻¹, so it may distort, though this slab didn't. By that functional's static energies this ending would take up more N wherever the film is stable, so a lone fragment here binds to a face that would probably be partly covered. Vibrations are taken on a rigid slab, so by the reduced mass the stretch of a bond to one of its N, other than H's, can be a quarter or more too low. The film is taken to be this form of the crystal, though it may grow in another, or be amorphous.", "method": "Plane-wave PAW DFT in our DFT code. rev-vdW-DF2 made the structures and vibrations, from starts that learned potentials proposed, and r²SCAN+rVV10, optB88-vdW and RPBE are single points on those structures. optB88-vdW is close kin to rev-vdW-DF2, so their agreement shows little, and RPBE has no dispersion, so it binds large fragments too weakly. A star marks what is adsorbed. Each fragment is alone in its cell on a clean face, where a film that grows is crowded and rough. Energies are electronic, with no zero-point energy unless they say so. The slab is Mo72N36, with its lowest 72 atoms held, in a cell of 1.08 nm² by 27.5 Å, with a dipole correction. Its k-mesh is 2×2 shifted for structures and 3×3 shifted for energies, which are extrapolated from a Gaussian smearing of 0.2 eV. Each energy had a search for lower electronic states. rev-vdW-DF2's also tested for a magnet, and the other methods have spin only where it found one. Wavenumbers are with the slab held still, so by the reduced mass the stretch of a bond to one of its atoms is too low, by up to about half where that atom is much the lighter. Reactants and products are each at their lowest found, and apart, from runs that aren't among those timed here. Atoms count as bonded within 1.22 times the sum of their covalent radii plus 0.1 Å, and hollows of different stacking aren't told apart.", "search": "The learned potential PET-MAD began 18 scans and 40 guesses with the bonds half made, and refined the lowest, which it also tried at 24 other places. Another learned potential climbed from 32 copies of the lowest tops. DFT tried 2 of the lowest paths, and a lower one may exist. Moves between sites and conformers are taken to be faster than the step. One calculator jumped between all these structures, which is the likely cause of any warning on its trajectory's energy.", "known_errors": ["Against 15 barriers of small molecules on Ru, Rh, Ir and NiAl, derived from measurements (three are those of functionals that match molecular beams, one of them RPBE), the mean absolute error was 0.41 eV (46% of the mean size) in rev-vdW-DF2, 0.50 (55%) in r²SCAN+rVV10, 0.35 (39%) in optB88-vdW and 0.16 (18%) in RPBE. On average rev-vdW-DF2 put the 7 from the gas 0.56 eV (77%) too low, the 5 splittings on the surface 0.29 eV (31%) too low and the 3 recombinations 0.28 eV (22%) too high. In rev-vdW-DF2, 29 differences between them of over 0.2 eV (0.87 on average) were 58% off, and 86% had the right sign. So rev-vdW-DF2 missed our pass mark (0.2 eV and 25%, with differences under 50% off and 85% right in sign). RPBE met it. Trends between faces are barely tested. No measured case had a halogen, a precursor or a large ligand, or was on Mo or a silicide.", "In all 26 whole reactions that were checked against tabulated enthalpies (of metal halides, carbonyls and RuO₄), all four methods put the way from the gaseous precursor to the film too far uphill, by a mean 1.6 to 1.9 eV a molecule (47% to 57% of the mean size). Their spread doesn't show this error, and how it's shared among the steps is unknown.", "A random 162 steps were searched again on PET-MAD alone, about three times as hard and from another seed. In rev-vdW-DF2 its top was over 0.1 eV lower (about 14% of a typical barrier) in 24, and that much higher in 11. Only 10 of the lower ones were converged saddles that lead to the products, and those were at most 0.5 eV lower.", "As a test of the program alone, VASP made r²SCAN+rVV10 single points on the same structures for 1099 steps of smaller fragments without spin. Its barriers differed from our DFT code's by a mean 0.004 eV (0.6% of their mean size), and by at most 0.03."], "outcome": "The top is a saddle that was converged on DFT's forces, with a negative curvature along its mode. DFT relaxations from its two sides gave the structures before and after it. Those could stop at 0.05 eV/Å, so either may be a shelf and no true minimum.", "top_above_the_reactants_eV": {"r²SCAN+rVV10": 2.84, "optB88-vdW": 2.63, "RPBE": 2.14}, "reaction_energy_eV": {"rev-vdW-DF2": 2.06, "r²SCAN+rVV10": 2.15, "optB88-vdW": 2.07, "RPBE": 1.95, "range": "0.20 eV, 10% of their mean size (0.09 eV without RPBE)", "signs": "agree"}, "rates": {"about": "By transition-state theory, at kT/h over the highest in free energy of the top and the two sides, with no tunnelling, diffusion or count of equivalent paths. Where two fragments meet, a constant is per site, and is to be multiplied by both coverages. The adsorbate's atoms vibrate harmonically on a rigid slab, with imaginary modes and those under 50 cm⁻¹ raised to that, which understates the entropy of what is loosely bound.", "°C": [200, 300, 400], "forward": {"rev-vdW-DF2_zero_point_change_to_the_top_eV": -0.11, "rev-vdW-DF2_prefactor_over_the_top_at_300_°C_per_s": "1.0e+14", "log10_rate_constant_per_s": {"rev-vdW-DF2": [-13.1, -8.3, -4.9], "r²SCAN+rVV10": [-15.1, -10.0, -6.3], "optB88-vdW": [-12.9, -8.1, -4.8], "RPBE": [-7.7, -3.9, -1.2], "range": [7.4, 6.1, 5.1], "range_without_RPBE": [2.2, 1.9, 1.5]}}, "backward": {"rev-vdW-DF2_zero_point_change_to_the_top_eV": 0.01, "rev-vdW-DF2_prefactor_over_the_top_at_300_°C_per_s": "2.5e+13", "log10_rate_constant_per_s": {"rev-vdW-DF2": [7.0, 8.1, 9.0], "r²SCAN+rVV10": [6.0, 7.3, 8.3], "optB88-vdW": [7.3, 8.4, 9.2], "RPBE": [11.2, 11.6, 11.9], "range": [5.2, 4.3, 3.6], "range_without_RPBE": [1.3, 1.1, 0.9]}}}, "in_rev-vdW-DF2": {"apart": {"Mo(NH)Br3*": "Mo to 4 Mo; Br to 1 Mo (×3); N to 1 Mo", "Mo(HBr)NBr2*": "Mo to 4 Mo; Br to 1 Mo (×3); N to 1 Mo"}, "along_the_path": {"before": {"eV_against_the_top_on_the_structures_mesh": -2.45, "parting_N5–H6_Å": 1.03, "forming_Br4–H6_Å": 5.16, "bonded": "Mo to 4 Mo; Br to 1 Mo (×3); N to 1 Mo"}, "top": {"eV_against_the_top_on_the_structures_mesh": 0.0, "parting_N5–H6_Å": 3.02, "forming_Br4–H6_Å": 1.44, "bonded": "Mo to 4 Mo; Br to 1 Mo (×2); N to 1 Mo"}, "after": {"eV_against_the_top_on_the_structures_mesh": -0.13, "parting_N5–H6_Å": 4.46, "forming_Br4–H6_Å": 1.45, "bonded": "Mo to 4 Mo; Br to 1 Mo (×2); N to 1 Mo"}}, "at_the_top": {"bonds_to_the_slab_Å": {"Mo1–Mo(s)": [2.75, 2.98, 3.0, 3.18], "Br2–Mo(s)": [2.64], "Br3–Mo(s)": [2.64], "N5–Mo(s)": [2.07]}, "own_bonds_Å": {"Mo1–Br2": 2.57, "Mo1–Br3": 2.57, "Mo1–Br4": 3.11, "Mo1–N5": 1.72, "Br4–H6": 1.44}, "bader_charge_e": -0.82, "bader_charges_e": {"Mo1": 1.06, "Br2": -0.51, "Br3": -0.5, "Br4": -0.1, "N5": -0.94, "H6": 0.16}, "work_function_eV": {"clean": 4.15, "with_it": 3.84}, "d_band_centre_of_the_bonded_atoms_when_clean_eV": -0.3, "largest_move_of_a_slab_atom_Å": 0.14, "wavenumbers_cm-1": "105i 22 34 49 58 60 66 102 133 136 141 186 234 280 298 448 866 2497", "structure_Å": "Mo1 0.00 0.00 1.92; Br2 2.08 1.44 2.38; Br3 -1.46 -2.06 2.38; Br4 -0.03 0.02 5.03; N5 -1.21 1.23 1.89; H6 -0.40 1.39 4.79; Mo(s) -1.26 -1.65 -0.22; Mo(s) 1.68 1.26 -0.22; Mo(s) -1.25 1.28 -0.18; Mo(s) 1.64 -1.64 -0.25"}}, "doubts": ["Some of these results are doubtful; see the notes after them."], "notes_on_the_results": {"doubts": ["Mo(NH)Br3* had the program's warning on its electronic state: density in vacuum.", "Mo(HBr)NBr2* is 0.15 eV higher in rev-vdW-DF2 in the lowest pose found with no bond past the usual limit.", "The top had the program's warning on its electronic state: density in vacuum."]}, "run_times": ["a search for a fragment's poses with the learned potential PET-MAD (114 atoms): 861 s on 16 vCPUs (AMD EPYC).", "a search for a step's saddles with the learned potential PET-MAD (114 atoms): 3,165 s on 16 vCPUs (Intel Xeon).", "rev-vdW-DF2 search for a saddle and its ends in our DFT code, with the learned potential PET-MAD choosing the steps, 2 runs (114 atoms): 544 to 1,174 s each on 16 vCPUs (AMD EPYC).", "rev-vdW-DF2 relaxation of a slab in our DFT code (108 atoms): 56 s on 16 vCPUs (AMD EPYC).", "rev-vdW-DF2 single point on a slab in our DFT code, with a search for lower electronic states, 3 runs (108 to 114 atoms): 31 to 1,487 s each on 16 vCPUs (AMD EPYC, Intel Xeon).", "r²SCAN+rVV10 single point on a slab in our DFT code, with a search for lower electronic states, 2 runs (108 to 114 atoms): 227 to 1,453 s each on 16 vCPUs (AMD EPYC, Intel Xeon).", "optB88-vdW single point on a slab in our DFT code, with a search for lower electronic states, 2 runs (108 to 114 atoms): 95 to 125 s each on 16 vCPUs (AMD EPYC, Intel Xeon).", "RPBE single point on a slab in our DFT code, with a search for lower electronic states, 2 runs (108 to 114 atoms): 50 to 122 s each on 16 vCPUs (AMD EPYC, Intel Xeon).", "searches for saddles and their ends with a learned potential, and not DFT (114 atoms): 41 s on one shared H100.", "rev-vdW-DF2 force constants of an adsorbate by finite differences in our DFT code (114 atoms): 723 s on 16 vCPUs (AMD EPYC)."]}